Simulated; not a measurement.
{"formula": "Gd5Si3", "space_group": "P6_3/mcm", "property": "relaxed structure and ground state", "method": {"name": "optB88-vdW", "program": "VASP 6.6.1", "in_general": "The crystal is relaxed with density functional theory in VASP, a plane-wave PAW code, using optB88-vdW, a nonlocal van der Waals functional, with spin. DFT starts from a learned potential's guess (PET-MAD or PET-OMat) where that lies near the starting structure, and from the starting structure too where the guess goes far. A few collinear magnetic orders are tried wherever a moment survives, and the relaxation keeps the starting symmetry unless such an order lowers it. All this is at 0 K, for perfectly ordered crystals, without zero-point energy, spin–orbit coupling or a Hubbard U. VASP gives the energies, forces and stresses, and our own optimiser moves the atoms and the cell, with the stress corrected for the finite cutoff."}, "structure": {"cell": {"a": 8.557, "c": 6.409}, "sites": [["Gd", "4d", "1/3", "2/3", 0], ["Gd", "6g", 0.2512, 0, 0.25], ["Si", "6g", 0.6098, 0, 0.25]], "relaxed_in": "optB88-vdW", "starting_structure": "a measured one from the Crystallography Open Database", "before_relaxation": {"space_group": "P6_3/mcm", "cell": {"a": 8.513, "c": 6.421}, "sites": [["Gd", "4d", "1/3", "2/3", 0], ["Gd", "6g", 0.2424, 0, 0.25], ["Si", "6g", 0.6044, 0, 0.25]]}}, "values": {"volume_Å3_per_atom": 25.4, "density_g_per_cm3": 7.11, "formation_energy_eV_per_atom": -0.664, "band_gap_eV": 0.0, "magnetic_order": "ferromagnetic", "net_spin_moment_μB_per_formula_unit": 36.79, "largest_atomic_spin_moment_μB": 7.1}, "measured": ["Measured at an unlisted temperature: a = 8.513 Å and c = 6.421 Å (Journal of Solid State Chemistry 177, 415, 2004; COD 1533596). The relaxed volume is 0.8% larger. In the measured cell, the relaxed fractional coordinates put every atom within 0.08 Å of its measured place."], "notes_on_the_results": {"notes": ["Relaxed Gd₅Si₃: space group P6_3/mcm, 16 atoms in the primitive cell, 25.40 Å³ per atom, 7.11 g/cm³", "Neighbours: Gd1 has 6 Si at 3.09 Å and 8 Gd (2 at 3.20 and 6 at 3.63 Å). Gd2 has 5 Si (2 at 2.93, 1 at 3.07 and 2 at 3.42 Å) and 6 Gd (4 at 3.63 and 2 at 3.72 Å). Si has 9 Gd at 2.93 to 3.42 Å. The shortest Si–Si distance is 3.71 Å.", "Formation energy: −0.664 eV per atom, from hcp Gd (space group P6_3/mmc, antiferromagnetic in optB88-vdW, unlike the real metal) and Si (space group Fd-3m).", "Magnetism: ferromagnetic, with a net moment of 36.79 μB per formula unit (μ₀M = 2.110 T). The moments within atomic spheres, whose radii are about 0.4 of each atom's shortest bond and so grow with it, are Gd1 7.10, Gd2 7.06, Si −0.07 μB.", "This is the lowest state found from ten collinear starts. On the structure relaxed from parallel spins, rougher runs with fewer k-points give the states these energies in meV per Gd, by the share of pairs that are opposed: parallel, 0; half of Gd1–Gd1 at 3.20 Å, 1/4 of Gd1–Gd2 at 3.63 Å and 2/3 of Gd2–Gd2 at 3.72 Å, +16.7; all of Gd1–Gd1 at 3.20 Å, half of Gd1–Gd2 at 3.63 Å and none of Gd2–Gd2 at 3.72 Å, +19.2. With each relaxed and with the full k-points, the best other state (none of Gd1–Gd1 at 3.20 Å, half of Gd1–Gd2 at 3.63 Å and none of Gd2–Gd2 at 3.72 Å) lies 14.4 meV per Gd higher. The list leaves out further states, from +20 up.", "Band gap (optB88-vdW): none, so it is a metal. The density of states at the Fermi level, averaged over about 0.1 eV, is 0.84 per eV per atom. Its spin polarisation is 0%."]}, "run_times": {"this_calculation": ["VASP, optB88-vdW single point, 16 runs (spin-polarised): from 3.8 min (16 atoms, 80 k-points, light settings) to 3.0 h (32 atoms, 108 k-points) on 32 vCPUs, summing to 6.3 h.", "The learned potential PET-OMat, finite-difference Hessian to precondition DFT's relaxation, 3 runs: from 9 s (16 atoms) to 17 s (32 atoms) on 4 vCPUs (AMD EPYC), summing to 39 s.", "VASP, optB88-vdW relaxation, 2 runs (16 atoms, 80 k-points, spin-polarised): 15 min (3 steps) and 31 min (7 steps) on 32 vCPUs (AMD EPYC).", "VASP, optB88-vdW relaxation, unfinished (32 atoms, 24 k-points, spin-polarised): 10 h on 32 vCPUs (Intel Xeon).", "VASP, optB88-vdW single point with band energies (16 atoms, 6×6×6 k-mesh, bands at 35 k-points, spin-polarised): 26 min on 32 vCPUs (AMD EPYC).", "Together these used 561 vCPU-hours."]}}